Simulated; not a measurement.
{"formula": "Rb3CeY3Se8", "space_group": "R-3m", "property": "effective masses", "method": {"name": "r²SCAN+rVV10 without spin–orbit coupling or phonons, as the bare bands' conductivity masses, averaged over each edge's carriers at 300 K", "program": "The DFT code and BoltzTraP2 26.3.1"}, "notes": ["A carrier's mass is the harmonic mean over directions.", "The distance to the next band is the least at one k-point, among the states within 0.1 eV of the edge.", "A density-of-states mass gives the effective density of states at 300 K, and can lie under the conductivity mass where a band isn't parabolic.", "Spin–orbit coupling splits a degenerate valence top, and can make the holes' density-of-states mass lighter.", "Values are capped at 50 mₑ. A heavier mass is only rough, and the interpolation's noise can make it far too light.", "Coordinates of k are in the reciprocal axes of the conventional cell.", "The remaining notes are on the crystal's structure and ground state.", "r²SCAN leaves the 4f electron of trivalent Ce at the Fermi level, which can make an insulator a metal. A partly filled 4f shell has several states in r²SCAN, and a calculation can end in one that is up to 0.1 eV per atom above the lowest."], "caution": "Some of these results are doubtful; see the notes after them.", "structure": {"cell": {"a": 8.345, "c": 23.984}, "sites": [["Rb", "9d", 0.5, 0, 0.5], ["Ce", "3a", 0, 0, 0], ["Y", "9e", 0.5, 0, 0], ["Se", "6c", 0, 0, 0.2679], ["Se", "18h", 0.1664, 0.8336, 0.065]], "relaxed_in": "r²SCAN+rVV10", "starting_structure": "a calculated one from the Alexandria database"}, "values": {"electron_mass_mₑ": "over 50", "electron_masses_by_direction_mₑ": {"in the ab plane": "over 50", "along c": "over 50"}, "electron_density_of_states_mass_mₑ": 29, "effective_density_of_conduction_states_at_300_K_per_cm3": 3.8e+21, "conduction_bottom_at": "zone-boundary point k = (0, 0, 1.5)", "distance_to_the_next_conduction_band_eV": 0.18, "hole_mass_mₑ": 1.1, "hole_masses_by_direction_mₑ": {"in the ab plane": 0.78, "along c": 12}, "hole_density_of_states_mass_mₑ": 2.5, "effective_density_of_valence_states_at_300_K_per_cm3": 9.7e+19, "valence_top_at": "Γ", "distance_to_the_next_valence_band_eV": 0.0}, "ground_state": {"method": "r²SCAN+rVV10", "program": "dft", "energy_above_hull_meV_per_atom": 26, "magnetic_order": "none"}, "notes_on_the_results": {"notes": ["The conduction band comes within 0.02 eV of its bottom at Γ too.", "Electrons, whose edge lies at the zone-boundary point k = (0, 0, 1.5): 2500 mₑ in the ab plane and 19000 along c, with a harmonic mean of 3500. Their band comes within 0.02 eV of that edge at Γ, where the gap counts as direct. Their density-of-states mass, with all bands and valleys, is 28.6 mₑ. At the edge's own wavevector, the next band lies 0.21 eV higher. Among the states within 0.1 eV of the edge, that vertical distance falls to about 0.18 eV.", "Two bands meet at the valence top, to within 5 meV.", "HSE06 puts a band edge in another valley, so the masses may differ from these.", "The conduction band may be cerium's 4f, which r²SCAN misplaces.", "The remaining notes are on the crystal's structure and ground state.", "At its size, the gap in r²SCAN+rVV10 is typically 20 to 40% too narrow, by our tests, and can be under half the real one.", "Its Ce comes out tetravalent, with no moment, which is doubtful in a compound without N, O, F or Cl: in our tests Ce was trivalent in all 30 such compounds that had a gap and a measured structure, though most of their formulas ask for that. So the real crystal, if it exists, may have moments on Ce, and then a narrower gap or none, whatever the method's usual error."], "on_the_method": {"known_error": "We have no test on bands as narrow as its electrons', whose masses depend strongly on the functional, and whose real carriers often hop as small polarons."}}, "run_times": {"this_property": ["r²SCAN+rVV10 single point with band energies, 6 runs (15 atoms, 25 k-points): from 10 s (bands at 17 k-points) to 59 s (bands at 320 k-points) on 16 vCPUs (Intel Xeon), summing to 3.4 min.", "r²SCAN+rVV10 single point with band energies (15 atoms, 25 k-points, bands at 1 k-point): 25 s on 4 vCPUs (Intel Xeon).", "BoltzTraP2, band interpolation and Boltzmann transport (15 atoms, 12 bands, 469 irreducible k-points): 9 s on 4 vCPUs (AMD EPYC).", "Together these used 57 vCPU-minutes."]}}